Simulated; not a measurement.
{"formula": "SrZnPF", "space_group": "P4/nmm", "property": "point defect", "of": {"defect": "P vacancy"}, "method": {"name": "DD-RSH-CAM supercell at one k-point, with the atoms held where r²SCAN left them after a search in PBEsol, and corrected for its size", "program": "VASP 6.6.1, with our DFT code for the band gap and the permittivities, and pydefect 0.10.1 for the correction", "known_error": "Seven anion vacancies' levels were 0.2 eV from measured ones on average."}, "notes": ["Charges from +3 to +1 were calculated, in a supercell of 64 atoms whose images lie 11.4 Å apart. There, at one mean-value k-point, away from Γ, VASP relaxed six defect structures with PBEsol, and then, with r²SCAN, the best at each charge that the defect held. A relaxation stops, often at its first step in the second functional, once it is predicted to gain under 4 meV more in the first or 8 meV in the second, and that gain is counted. One that runs out of steps may have up to 50 meV left. The size correction (after Kumagai and Oba) uses a static permittivity of 12.1 to 16.5 by axis.", "The remaining notes are on the crystal's structure and ground state.", "The gap in r²SCAN is typically 20 to 30% too narrow, by our tests."], "caution": "Some of these results are doubtful; see the notes after them.", "structure": {"origin_choice": 2, "cell": {"a": 4.013, "c": 9.014}, "sites": [["Sr", "2c", 0.25, 0.25, 0.3412], ["Zn", "2a", 0.75, 0.25, 0], ["P", "2c", 0.25, 0.25, 0.8392], ["F", "2b", 0.75, 0.25, 0.5]], "relaxed_in": "r²SCAN", "starting_structure": "a measured one from the Crystallography Open Database"}, "values": {"stable_charges": null, "transition_levels": null}, "ground_state": {"method": "r²SCAN", "program": "our DFT code", "energy_above_hull_meV_per_atom": 0, "magnetic_order": "none"}, "notes_on_the_results": {"notes": ["VASP then ran DD-RSH-CAM on three of the defect's structures and on the perfect cell, with the atoms held. Those are the states that were stable in r²SCAN or might become so, and the hybrid hasn't tested any other charge. The valence-band top is the perfect cell's highest level, moved by r²SCAN's step from its k-point to the true top, and the gap of 2.2 eV is DD-RSH-CAM's by our DFT code. DD-RSH-CAM's share of exact exchange falls from 100% at short range to 16% at long range, which is the inverse of the crystal's electronic permittivity, and is half way between at 0.4 Å.", "Its levels in DD-RSH-CAM aren't settled, since at a charge of +2 a carrier has a wide orbital, which in so small a cell gains up to 0.3 eV too much by exchange with itself.", "Counting from the valence-band top, the study from r²SCAN's energies, in HSE06's gap of 1.7 eV, has (+1/0) shallow, about 0.016 eV from the conduction-band bottom by a hydrogen-like model. Not all of that study's levels are settled.", "These further numbers aren't settled. By DD-RSH-CAM's own states, at +3, +2 and +1, (+2/+1) lies 0.10 eV above the valence-band top. The energy of so spread a hole depends on the cell. At its one k-point, the perfect crystal's highest filled level lies 0.05 eV below the valence-band top, and the hole gains up to 0.27 eV by exchange with itself."]}, "run_times": {"this_property": ["Our DFT code, r²SCAN DFPT permittivity and Born charges with their ground state (8 atoms, 144 k-points, 1,152-point k-mesh for the density and further k-points of its own for the field's response): 35 s on 16 vCPUs (AMD EPYC).", "Our DFT code, RPA@r²SCAN dielectric matrix at one q-point with its ground state (8 atoms, 4 k-points, 1,303 empty bands, 150 eV screening cutoff): 14 s on 16 vCPUs (AMD EPYC).", "Our DFT code, DD-RSH-CAM single point (8 atoms, 147 k-points): 23 s on 16 vCPUs (AMD EPYC).", "Our DFT code, r²SCAN single point (8 atoms, 64 k-points): 5 s on 4 vCPUs (AMD EPYC).", "Our DFT code, HSE06 single point (8 atoms, 147 k-points): 21 s on 16 vCPUs (AMD EPYC).", "Our DFT code, r²SCAN single point with band energies (8 atoms, 128 k-points, bands at 4 k-points): 7 s on 4 vCPUs (AMD EPYC).", "Our DFT code, r²SCAN DFPT Γ-point phonons, permittivity and Born charges with their ground state (8 atoms, 144 k-points, 1,152-point k-mesh for the density and further k-points of its own for the field's response): 47 s on 16 vCPUs (AMD EPYC).", "pydefect, finite-size charge corrections, 12 runs: 2 to 4 s each on 4 vCPUs, summing to 30 s.", "Its runs, timed or not, include those on the perfect crystal, and the semilocal search for the defect's structures."]}}